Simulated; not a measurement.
{"formula": "TeO2", "space_group": "P4_12_12", "property": "relaxed structure and ground state", "method": {"name": "BLYP", "program": "dft", "in_general": "The crystal is relaxed with density functional theory in a plane-wave PAW code, using BLYP, a GGA functional, with spin. DFT starts from a learned potential's guess (PET-MAD or PET-OMat) where that lies near the starting structure, and from the starting structure too where the guess goes far. A few collinear magnetic orders are tried wherever a moment survives, and the relaxation keeps the starting symmetry unless such an order lowers it. All this is at 0 K, for perfectly ordered crystals, without zero-point energy, spin–orbit coupling, a Hubbard U or long-range dispersion forces."}, "structure": {"cell": {"a": 5.152, "c": 7.812}, "sites": [["Te", "4a", 0.0453, 0.0453, 0], ["O", "8b", 0.1507, 0.2591, 0.1872]], "relaxed_in": "BLYP", "starting_structure": "a measured one from the Crystallography Open Database", "before_relaxation": {"space_group": "P4_12_12", "cell": {"a": 4.808, "c": 7.612}, "sites": [["Te", "4a", 0.0268, 0.0268, 0], ["O", "8b", 0.1386, 0.2576, 0.1862]]}}, "values": {"volume_Å3_per_atom": 17.28, "density_g_per_cm3": 5.11, "formation_energy_eV_per_atom": -0.943, "band_gap_eV": 2.69, "least_direct_gap_eV": 2.82, "magnetic_order": "none"}, "measured": ["Measured at an unlisted temperature: a = 4.808 Å and c = 7.612 Å (Journal of Physics C 21, 4611, 1988; COD 1530871). The relaxed volume is 17.8% larger. In the measured cell, the relaxed fractional coordinates put every atom within 0.13 Å of its measured place."], "notes_on_the_results": {"notes": ["Relaxed TeO₂: space group P4_12_12, 12 atoms in the primitive cell, 17.28 Å³ per atom, 5.11 g/cm³", "Neighbours: Te has 4 O (2 at 1.91 and 2 at 2.21 Å, the nearest two 105° apart). O has 2 Te at 1.91 and 2.21 Å (139° apart).", "Formation energy: −0.943 eV per atom, from trigonal Te (space group P3_121) and O₂ molecules.", "Magnetism: no moments survive from a start with parallel spins.", "Band gap (BLYP): 2.69 eV, indirect, from Γ to a point near k = (0.25, 0.25, 0). The least direct gap is 2.82 eV, at a point near k = (0.21, 0.21, 0). Here k is in the reciprocal axes of the conventional cell."]}, "run_times": {"this_calculation": ["BLYP single point, 2 runs (12 atoms): 6 s (245 k-points) and 8 s (75 k-points, spin-polarised) on 4 vCPUs (AMD EPYC).", "BLYP relaxation, 2 runs (12 atoms, 75 k-points): 7 s (2 steps) and 26 s (10 steps) on 4 vCPUs (AMD EPYC).", "BLYP single point with band energies, 2 runs (12 atoms, 75 k-points): 5 s (bands at 11 k-points) and 10 s (bands at 40 k-points) on 4 vCPUs (AMD EPYC).", "Together these used 4.1 vCPU-minutes."]}}